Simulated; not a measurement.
{"material": "amorphous Si₆₆B₂₅Li₉ oxide", "nominal_atomic_percent": {"B": 9.12, "Li": 3.28, "O": 63.5, "Si": 24.09}, "how_its_cells_were_made": "The learned potential PET-MAD-S 1.6 cooled 6 melts of about 100 atoms (starting temperature 4400 to 4500 K) at 120 K/ps, with its pressure corrected to DFT's, to 45% of their starting temperature, and then to 300 K in a few ps. VASP, in r²SCAN+rVV10 without spin, then relaxed each glass's atoms and volume at 0 K. Springs kept the hot anions from pairing. So fast a quench leaves more disorder than a real glass has, and the composition may really crystallise or unmix.", "cell": "Number 1 of 6. One cell's values scatter about the glass's.", "atoms_in_the_cell": {"B": 9, "Li": 3, "O": 63, "Si": 24}, "structure": {"method": "A learned potential's quench, last relaxed in r²SCAN+rVV10 by our DFT code.", "cubic_cell_side_angstrom": 10.882, "positions_angstrom": {"B": [[6.46, 1.54, 7.94], [2.49, 3.54, 1.83], [7.07, 5.18, 10.48], [9.67, 3.66, 3.05], [2.9, 1.51, 6.96], [4.13, 9.24, 4.3], [10.84, 6.74, 9.55], [3.71, 0.72, 4.75], [4.29, 1.27, 10.87]], "Li": [[8.06, 9.1, 2.69], [10.32, 9.49, 5.2], [10.55, 4.23, 8.95]], "O": [[4.22, 4.42, 8.86], [7.21, 2.71, 1.82], [9.9, 7.61, 9.9], [9.58, 9.75, 1.73], [6.03, 0.31, 8.31], [3.16, 1.62, 5.62], [2.61, 2.66, 7.63], [4.51, 9.13, 7.95], [7.97, 8.26, 0.6], [2.58, 9.63, 9.75], [8.6, 4.49, 3.08], [9.86, 6.89, 3.89], [1.86, 4.03, 9.68], [4.34, 6.23, 1.92], [2.94, 6.4, 10.6], [9.03, 4.81, 8.21], [5.62, 1.56, 0.1], [9.85, 1.1, 8.79], [7.29, 5.22, 0.94], [6.67, 0.22, 2.16], [10.66, 7.61, 1.44], [3.24, 8.54, 1.21], [10.56, 5.15, 5.78], [6.95, 0.44, 4.81], [10.19, 2.47, 6.67], [6.83, 9.41, 6.58], [8.23, 3.99, 5.84], [5.35, 7.71, 0.04], [7.19, 6.34, 9.77], [6.87, 8.87, 9.16], [4.64, 1.14, 3.83], [10.79, 1.41, 0.23], [7.72, 1.87, 7.57], [8.17, 0.97, 0.03], [1.32, 10.17, 1.2], [10.72, 7.79, 6.15], [3.63, 5.38, 4.28], [1.85, 2.34, 1.83], [3.76, 3.63, 2.31], [0.03, 0.83, 2.83], [8.36, 6.52, 6.21], [2.95, 0.34, 7.64], [1.85, 4.66, 1.35], [3.38, 10.27, 4.84], [5.33, 9.51, 3.7], [8.56, 9.25, 4.5], [6.62, 4.05, 9.87], [9.1, 0.02, 6.4], [2.17, 6.61, 6.09], [6.42, 5.06, 7.39], [1.9, 8.87, 7.37], [3.78, 0.2, 0.67], [0.28, 5.73, 10.44], [0.72, 6.72, 8.39], [10.19, 3.25, 1.86], [0.46, 9.12, 3.51], [5.99, 4.64, 3.18], [1.55, 6.76, 3.45], [10.21, 3.16, 4.19], [9.89, 9.9, 10.26], [5.54, 2.55, 7.97], [3.5, 2.06, 10.09], [3.69, 7.97, 4.4]], "Si": [[5.76, 4.08, 8.48], [9.62, 8.58, 0.39], [3.98, 7.2, 0.71], [9.8, 6.58, 5.49], [6.06, 9.61, 7.98], [1.79, 5.26, 10.75], [9.22, 1.35, 7.34], [6.87, 7.81, 10.36], [2.72, 9.88, 0.46], [9.8, 3.69, 5.66], [1.18, 7.47, 7.05], [6.94, 1.35, 1.0], [2.73, 6.69, 4.57], [9.64, 0.58, 10.31], [0.18, 7.54, 3.01], [8.02, 5.12, 7.04], [5.92, 0.16, 3.59], [4.44, 4.98, 2.94], [0.28, 1.97, 1.69], [0.14, 10.18, 2.32], [7.25, 4.26, 2.24], [3.12, 3.23, 9.04], [7.85, 10.16, 5.56], [3.01, 9.72, 8.19]]}}, "density": {"method": "The volume that VASP's r²SCAN+rVV10 gave after the learned potential's quench.", "known_error": "It was 4% from the measured density (root mean square) in 45 oxide glasses and dense films.", "g_per_cm3": 2.32}, "thermal_conductivity": {"method": "Calculated by the harmonic theory of Allen and Feldman, in r²SCAN+rVV10 without spin, by our plane-wave PAW DFT code. That relaxed the cell's atoms again at its volume, to 0.003 eV/Å, and found its force constants by perturbation theory, at 500 eV and Γ. They were interpolated to 4×4×4 wavevectors, with the long-ranged forces of the Born charges. A mode's diffusivity sums its couplings to the others by the heat flux, and we gave that sum's delta function a Gaussian's standard deviation of 1.6 meV, which is four spacings of the lower half of the modes. The modes have Bose–Einstein statistics, and the structure is frozen at every temperature. Anharmonicity, the long free paths of sound waves, any electrons' heat and a film's interfaces are left out.", "known_error": "It usually reads low, and it failed its check on films. For about 55 bulk oxide glasses at room temperature, it gave a median 0.8 of the measured value, and 0.65 to 1.1 for eight in ten. About a quarter of those were measured as diffusivities, which we multiplied by our own heat capacities. For 19 oxide and nitride films the median was 0.8 too, but that range was 0.5 to 1.6, and it predicted the changes between one laboratory's films no better than assuming none. In–Zn and In–Ga–Zn oxides read 0.45 to 0.75, and no oxide of Hf or Zr could be checked. Other temperatures are nearly unchecked, and the cold values can be much lower still, as Si₃N₄'s was at 100 K.", "at_300_k_w_per_m_k": 0.825, "along_x_y_and_z_at_300_k_w_per_m_k": [0.789, 0.832, 0.855], "by_temperature_w_per_m_k": {"100 K": 0.403, "150 K": 0.562, "200 K": 0.677, "250 K": 0.761, "300 K": 0.825, "400 K": 0.916, "500 K": 0.974, "600 K": 1.01}}, "dielectric_response": {"method": "Perturbation theory in r²SCAN+rVV10 by our DFT code, on a shifted 2×2×2 mesh, with the ions' part from the harmonic modes at Γ. One soft mode can dominate that part in a cell.", "known_error": "These weren't themselves checked against measurements. In 356 oxide cells both constants were a median 2% above those of a method in VASP, whose static constant erred by about 25% against measured oxides. That one was 1.6 to 1.8 times too high for five of nine films with much La or Zr, and only 0.4 to 0.6 of the four highest measured constants, those of Nb₂O₅, SrTa₂O₆, LaLuO₃ and a bismuth borate.", "electronic_dielectric_constant": 2.27, "static_dielectric_constant": 4.46, "mean_born_charges_e": {"B": 2.2, "Li": 1.09, "O": -1.6, "Si": 3.25}}, "run_times": ["r²SCAN+rVV10 relaxation, perturbation theory with a field and Allen–Feldman sums in our DFT code (99 atoms): 474 s on 16 vCPUs (AMD EPYC)."]}